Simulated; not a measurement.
{"formula": "NbMoGe", "space_group": "Pnma", "property": "optical response and colour of a metal", "method": {"name": "r²SCAN", "program": "dft", "known_error": "In our tests on 21 metals, its reflectance near 633 nm missed the measured one by 4 percentage points in the median, but by 19 to 28 in copper, TiN and AuAl₂, and in an earlier test by 38 in VN."}, "notes": ["The spectrum is that of independent particles, without local fields or spin–orbit coupling. The free electrons' damping isn't calculated, but taken as 0.1 eV. The transitions between bands are smeared by 0.1 eV, and their lifetimes, which would smooth peaks and dips, are left out.", "A reflectance is a flat surface's at normal incidence, and the colour is that of its mirror reflection in daylight. They and ε are means over polarisations. The film is free-standing and has that mean ε, and the sunlight is AM1.5G. The sphere is far smaller than the wavelength, and a value for a range is a mean over photon energy. The dip is the lowest clear local minimum from 390 to 750 nm, and its place is only rough.", "The lowest plasmon is taken as the first energy at which ε₁ rises through zero with an ε₂ under 2, or under 5 if that zero is sharp. The strongest peak of energy loss can lie far higher. Over 8 eV ε₁ often grazes zero, so the plasmon can be many eV wide, and another zero could have counted. Its energy hasn't been tested against measurement."], "structure": {"cell": {"a": 6.885, "b": 3.424, "c": 8.224}, "sites": [["Nb", "4c", 0.0437, 0.25, 0.1608], ["Mo", "4c", 0.1339, 0.25, 0.5631], ["Ge", "4c", 0.2525, 0.25, 0.8579]], "relaxed_in": "r²SCAN", "starting_structure": "a calculated one from the Alexandria database"}, "values": {"unscreened_plasma_energy_of_free_electrons_eV": 3.68, "least_unscreened_plasma_energy_over_polarisations_eV": 3.11, "polarisation_of_plasmon_and_onset": "along a", "lowest_plasmon_eV": 20.94, "interband_onset_eV": null, "reflectance_percent": {"450 nm": 51, "550 nm": 54, "633 nm": 54, "650 nm": 54}, "permittivity_at_633_nm": {"ε1": 3.7, "ε2": 23}, "dip_in_reflectance": {"wavelength_nm": 420, "reflectance_percent": 49}, "interband_ε2": {"0.5 eV": 92, "0.75 eV": 61, "1 eV": 38, "1.25 eV": 29, "1.5 eV": 26, "2 eV": 23, "3 eV": 19, "5 eV": 10}, "colour_CIELAB": {"L*": 78, "a*": -1, "b*": 2, "C*": 3}, "sunlight_absorbed_by_an_opaque_piece_percent": 41, "daylight_through_a_10_nm_film_percent": 20, "width_of_hyperbolic_range_eV": 0.0, "absorption_of_a_small_sphere_in_water_um2_per_um3": {"400 to 700 nm": 12, "700 to 1350 nm": 5.0}, "mean_interband_ε2_from_800_to_2500_nm": 45}, "ground_state": {"method": "r²SCAN", "program": "dft", "energy_above_hull_meV_per_atom": 59, "magnetic_order": "none"}, "notes_on_the_results": {"notes": ["The free electrons' plasma energy is 3.68 eV (4.4 along a, 3.1 along b and 3.5 along c). The plasmon is given for light polarised along a, where the crystal conducts best. That polarisation's ε₁ first rises through zero at 1.68 eV, but with an ε₂ of 20 that is too damped to count as a plasmon. The lowest zero that is sharp, or has little loss, is the plasmon at 20.94 eV.", "For light polarised along a, the ε₂ of the transitions between bands is already over 1 at 0.3 eV, the lowest energy that is looked at, so no onset is given. A clear window, in which it stays under 1 just above the plasmon, is looked for only where the plasmon lies under 5 eV.", "At 633 nm, depending on the polarisation, it reflects 51% along a, 53% along b and 57% along c, a contrast of 6 points.", "The absorption of a small sphere of it in water has no strong, clear peak between 0.5 and 5 eV, but rises to 52 μm² per μm³ by 5 eV. The sphere's plasmon needs ε₁ near −3.5 and a small ε₂.", "From 2.20 eV to 2.76 eV, ε₁ is negative for one polarisation and positive for another, and that is the widest of several such stretches. But to count as hyperbolic it has to be larger in size than ε₂ in both, and no such range is 0.05 eV wide. Within that stretch it comes nearest at 2.44 eV, where ε is 5.0 + 20i along a, 3.0 + 22i along b and −2.0 + 20i along c."]}, "run_times": {"this_property": ["r²SCAN single point with independent-particle optics (12 atoms, 300 k-points, 150-point k-mesh for the optics, 183 bands, k·p interpolation between the k-points): 2.2 min on 4 vCPUs (Intel Xeon)."]}}